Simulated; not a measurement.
{"formula": "C14H30N4O10", "space_group": "P-1", "property": "refractive index and optical absorption", "method": {"name": "r²SCAN+rVV10 by independent particles, moved to HSE06's gap, without excitons, local fields, phonons or spin–orbit coupling", "program": "dft", "known_error": "In our tests on three crystals of molecules or rare-gas atoms the refractive index was 6 to 9% too high, partly because their relaxed cells are denser than the measured ones."}, "notes": ["Local fields, which are strong in a molecule or a molecular ion, would lower the index most along its bonds, and can halve the birefringence, though they hardly changed a carbonate's.", "The onsets rest on HSE06's gap, which is too narrow in such crystals, and leave out excitons, which lower a real edge and so take back much of that error, or reverse it. In our two tests, that gap lay 0.3 and 0.4 eV above the measured edge of absorption.", "Coordinates of k are in the reciprocal axes of the conventional cell.", "The remaining notes are on the crystal's structure and ground state.", "In a crystal of molecules, the gap in r²SCAN+rVV10 was typically 35 to 45% narrower than by G₀W₀ in our tests."], "structure": {"cell": {"a": 7.88, "b": 7.997, "c": 9.022, "alpha": 116.63, "beta": 94.51, "gamma": 99.46}, "sites": [["C", "2i", 0.0567, 0.0385, 0.3759], ["C", "2i", 0.1064, 0.0811, 0.6584], ["C", "2i", 0.0849, 0.5319, 0.3148], ["C", "2i", 0.1649, 0.1198, 0.5321], ["C", "2i", 0.2061, 0.1726, 0.835], ["C", "2i", 0.2765, 0.8035, 0.0792], ["C", "2i", 0.3437, 0.2402, 0.558], ["H", "2i", -0.0187, 0.4154, 0.3021], ["H", "2i", 0.0456, 0.5832, 0.2271], ["H", "2i", 0.1041, 0.0686, 0.2789], ["H", "2i", 0.1101, 0.6467, 0.4435], ["H", "2i", 0.139, 0.7308, 0.04], ["H", "2i", 0.233, 0.3775, 0.1468], ["H", "2i", 0.2777, 0.3867, 0.3397], ["H", "2i", 0.2952, 0.9402, 0.0769], ["H", "2i", 0.3232, 0.8275, 0.2054], ["H", "2i", 0.3107, 0.8525, 0.737], ["H", "2i", 0.345, 0.5438, 0.9436], ["H", "2i", 0.3567, 0.5717, 0.3063], ["H", "2i", 0.355, 0.6799, 0.8438], ["H", "2i", 0.4252, 0.7159, 0.6261], ["H", "2i", 0.5102, 0.7426, 0.0095], ["O", "2i", 0.1903, 0.3391, 0.9337], ["O", "2i", 0.289, 0.0758, 0.8791], ["O", "2i", 0.3193, 0.7172, 0.6777], ["O", "2i", 0.3802, 0.2763, 0.44], ["O", "2i", 0.4463, 0.2935, 0.6928], ["N", "2i", 0.2468, 0.4612, 0.2761], ["N", "2i", 0.3791, 0.6822, 0.9614]], "relaxed_in": "r²SCAN+rVV10", "starting_structure": "a measured one from the Crystallography Open Database"}, "values": {"refractive_index_at_long_wavelengths": 1.61, "electronic_permittivity": 2.61, "refractive_index_at_589_nm": 1.64, "refractive_index_at_589_nm_by_polarisation": {"at 39° from b": 1.54, "at 51° from c": 1.68, "at 40° from c": 1.71}, "birefringence_at_long_wavelengths": 0.151, "birefringence_at_589_nm": 0.171, "abbe_number": 31, "onset_of_direct_absorption_at_1_per_μm_eV": 4.49, "onset_above_band_gap_eV": 0.0, "onset_of_direct_absorption_at_10_per_μm_eV": 4.49, "direct_absorption_at_589_nm_per_μm": 0, "efficiency_of_an_ideal_solar_cell_0.5_μm_thick_by_direct_absorption_percent": 0.0}, "ground_state": {"method": "r²SCAN+rVV10", "program": "dft", "energy_above_hull_meV_per_atom": 99, "magnetic_order": "none"}, "notes_on_the_results": {"notes": ["Every transition is moved up by 0.99 eV, which makes the least direct gap 4.49 eV, as in HSE06. That is also its band gap.", "The transition across r²SCAN+rVV10's least direct gap, at the zone-boundary point k = (0, 0.5, 0), is weak: its Kane energy 2|p|²/m is 0.46 eV, as a mean over polarisations. The first transition at that point whose mean Kane energy is 1 eV or more lies 0.76 eV higher. But absorption is strong just above that gap, so the transition across the least direct gap doesn't describe the edge.", "Some polarisation reaches 1 per μm at 4.49 eV, and at 5.93 eV all of them do, a spread of 1.44 eV. The first polarisation lies at 19° from c and the last at 35° from b, 87° apart. In between, the strongest absorption falls back to 0.00 per μm, at 4.70 eV.", "Up to 11 eV, the mean ε₂, smoothed by 0.1 eV, has peaks of 2.8 at 5.6 eV, 1.3 at 6.4 eV, 0.78 at 7.1 eV and 1.9 at 7.9 eV.", "The remaining notes are on the crystal's structure and ground state.", "Its volume ends 5% smaller than in the measured structure from which it began. The calculation leaves out thermal and zero-point expansion."]}, "run_times": {"this_property": ["HSE06 single point with band energies (58 atoms, 12 k-points, bands at 7 k-points): 14 s on 16 vCPUs (AMD EPYC).", "r²SCAN+rVV10 single point with independent-particle optics (58 atoms, 45 k-points, 211 bands, k·p interpolation between the k-points): 41 s on 16 vCPUs (Intel Xeon).", "r²SCAN+rVV10 single point with independent-particle optics (58 atoms, 45 k-points, 1 k-point for the optics, 78 empty bands): 16 s on 16 vCPUs (AMD EPYC).", "Together these used 19 vCPU-minutes."]}}